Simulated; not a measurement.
{"formula": "Ga(SO4)(OH)", "space_group": "C2/c", "property": "electric field gradients and quadrupole couplings", "method": {"name": "r²SCAN", "program": "dft", "known_error": "In our tests on 74 crystals, 83 quadrupole couplings of various elements lay typically 10% from the measured ones, and within 25% four times in five, though small ones can be far off."}, "notes": ["The gradients are for atoms at rest. Vzz is the tensor's principal value of largest size. A coupling is the size of eQVzz/h, for the isotope's tabulated quadrupole moment Q (Stone, IAEA, INDC(NDS)-0833, 2021). A site's number counts its element's sites in the structure's order.", "Our tests had no ²H. Where water or a CH₃, NH₃ or NH₄ group turns, a measured coupling is an average, and can be far smaller.", "The remaining notes are on the crystal's structure and ground state.", "The gap in r²SCAN is typically 20 to 30% too narrow, by our tests."], "caution": "Some of these results are doubtful; see the notes after them.", "structure": {"cell": {"a": 7.291, "b": 7.135, "c": 7.161, "beta": 119.4}, "sites": [["Ga", "4a", 0, 0, 0], ["H", "4e", 0, 0.2269, 0.25], ["S", "4e", 0, 0.6175, 0.25], ["O", "4e", 0, 0.0912, 0.25], ["O", "8f", 0.0025, 0.2645, 0.9207], ["O", "8f", 0.1836, 0.4919, 0.3407]], "relaxed_in": "r²SCAN", "starting_structure": "a guess, made by putting other elements into another crystal's structure, and relaxing or resizing it with learned potentials"}, "values": {"sites": {"Ga": {"Vzz_1e21_V_per_m2": -8.91, "asymmetry": 0.16, "Vzz_axis": "towards a neighbouring O", "isotope": "69Ga", "quadrupole_coupling_size_MHz": 36.8, "highest_NQR_line_MHz": 18.5}, "H": {"Vzz_1e21_V_per_m2": 4.04, "asymmetry": 0.13, "isotope": "2H", "quadrupole_coupling_size_MHz": 0.279, "highest_NQR_line_MHz": 0.219}, "S": {"Vzz_1e21_V_per_m2": 1.05, "asymmetry": 0.96, "isotope": "33S", "quadrupole_coupling_size_MHz": 1.77, "highest_NQR_line_MHz": 1.01}, "O1": {"Vzz_1e21_V_per_m2": -14.7, "asymmetry": 0.45, "isotope": "17O", "quadrupole_coupling_size_MHz": 9.08, "highest_NQR_line_MHz": 2.62}, "O2": {"Vzz_1e21_V_per_m2": 15.0, "asymmetry": 0.13, "isotope": "17O", "quadrupole_coupling_size_MHz": 9.31, "highest_NQR_line_MHz": 2.78}, "O3": {"Vzz_1e21_V_per_m2": 15.0, "asymmetry": 0.2, "isotope": "17O", "quadrupole_coupling_size_MHz": 9.28, "highest_NQR_line_MHz": 2.76}}}, "ground_state": {"method": "r²SCAN", "program": "dft", "energy_above_hull_meV_per_atom": 0, "magnetic_order": "none"}, "notes_on_the_results": {"notes": ["By Löwdin's projections, Ga's p orbital along the axis of Vzz holds 0.41 electrons, and the two across it 0.40 each on average. These counts move charge from anions to cations, so they compare only between sites with like neighbours, and to about 0.03 electron. In our tests an imbalance of under 0.2 electron followed the gradient poorly.", "Where the asymmetry is near 1, Vzz's sign and axis say little."]}, "run_times": {"this_property": ["r²SCAN single point with electric field gradients (16 atoms, 243 k-points): 3 s on 16 vCPUs (AMD EPYC).", "r²SCAN single point (16 atoms, 243 k-points): 13 s on 16 vCPUs (Intel Xeon).", "Together these used 4.3 vCPU-minutes."]}}